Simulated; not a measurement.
{"formula": "CdCr2SeS3", "space_group": "Imm2", "property": "band gap", "method": {"name": "HSE06, without phonons or spin–orbit coupling", "program": "dft", "known_error": "In our tests on 44 magnetic insulators of 3d metals, HSE06 missed the measured gap, mostly an edge of absorption, by 0.7 eV on average, and was usually too wide."}, "notes": ["The least direct gap is taken within one spin.", "HSE06 can open a false gap in a magnetic chalcogenide, pnictide or intermetallic compound of V, Cr, Fe, Co or Ni that is really a metal, or make a real gap far too wide: in one of our tests three times the measured one.", "Coordinates of k are in the reciprocal axes of the conventional cell.", "The remaining notes are on the crystal's structure and ground state.", "r²SCAN can choose the wrong magnetic order, or give one to a crystal that really has none."], "structure": {"cell": {"a": 7.343, "b": 7.386, "c": 10.411}, "sites": [["Cd", "2a", 0, 0, 0], ["Cd", "2b", 0, 0.5, 0.275], ["Cr", "4c", 0.2484, 0, 0.3991], ["Cr", "4d", 0, 0.2436, 0.645], ["Se", "4c", 0.2731, 0, 0.1565], ["S", "4c", 0.2217, 0, 0.6327], ["S", "4d", 0, 0.2173, 0.413], ["S", "4d", 0, 0.286, 0.877]], "relaxed_in": "r²SCAN", "starting_structure": "a calculated one from the Materials Project"}, "values": {"band_gap_eV": 1.73, "gap_type": "indirect", "valence_top_at": "Γ", "conduction_bottom_at": "zone-boundary point k = (0, 0, 1)", "least_direct_gap_eV": 1.9, "least_direct_gap_at": "Γ"}, "ground_state": {"method": "r²SCAN", "program": "dft", "energy_above_hull_meV_per_atom": 8, "band_gap_eV": 1.19, "magnetic_order": "ferromagnetic"}, "notes_on_the_results": {"notes": ["Both edges belong to the majority spin."]}, "run_times": {"this_property": ["HSE06 single point with band energies (14 atoms, 3×3×3 k-mesh, bands at 7 k-points, spin-polarised): 36 s on 16 vCPUs (AMD EPYC 9R45)."]}}